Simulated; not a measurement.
{"material": "amorphous SiO₂/largely crystalline HfO₂ with an oxide layer of 50% Bi and 50% La", "family": "dipole layers between amorphous silica and largely crystalline hafnia", "design": {"dopant": "La", "codopant": "Bi", "share": 50}, "added_cations_1e14_per_cm2": {"Bi": 3.63, "La": 3.63}, "method": "Learned potentials made this structure. NEP89 quenched the two films, and PET-MAD relaxed them, and then, with every mass set to 25 u, melted the middle of the stack at 5000 K, held it at 3200 K for 4.5 ps, cooled it to 1400 K in 9 ps and then to 100 K, and relaxed it. r²SCAN at 500 eV (PAW, Γ point, dipole correction) then relaxed it for up to 12 steps, towards 0.12 eV/Å. Atoms tagged 0 stayed where the potentials put them, and those tagged 2 moved as one body. The undoped stacks' and crystalline oxides' values were calculated beforehand in the DFT code, with the same PAW files. A threshold shift is the vacuum step of a blank, which is the same stack with a layer of HfO₂, less this stack's.", "check_against_measurements": "This method missed its check: for six elements, differences between mean shifts were 0.32 V off, where 0.25 was allowed and predicting no change gives 0.44. That supports a large change's direction, and not its size. The other quantities are unchecked. No measured shift was compared for Bi.", "limits": "There is no silicon channel, gate metal or fixed charge, and the layer was put at the interface by hand. The potentials have no explicit long-range electrostatics. PET-MAD's energies favour large dipoles more than r²SCAN's do, so it probably exaggerates differences between layers. The slab's free faces can set its gap. The melt's height is fixed by an assumed volume for each oxide, which the added thickness mostly repeats.", "note": "This is one small glass. Its step scatters from glass to glass by 0.6 to 1.2 V, depending on the layer, so only the mean of many is a prediction. A state's shares are as the DFT code divides it among the atoms, and another division would give other shares.", "zero_of_the_shifts": "The blank only adds HfO₂ to HfO₂, which should shift nothing, yet its vacuum step lies 0.26 ± 0.05 V from that of the stack with no layer, for an unknown cause. So the zero of these shifts is unsure by about that much, and those from the blank were mostly more negative than the measured ones.", "threshold_shift_of_all_cells_V": {"mean": -0.727, "standard_error": 0.077, "cells": 128, "mean_from_the_stack_with_no_layer": -0.463}, "r2SCAN": {"vacuum_step_hafnia_less_silica_eV": -1.468, "slab_gap_eV": 3.76, "highest_filled_state_shares": {"Si": 0.01, "O": 0.76, "Hf": 0.02, "Bi": 0.18, "La": 0.03}, "lowest_empty_state_shares": {"Si": 0.01, "O": 0.42, "Hf": 0.06, "Bi": 0.48, "La": 0.04}, "threshold_shift_V": -0.012, "largest_force_left_eV_per_angstrom": 0.096, "dopants": {"Bi": {"effective_coordination_number": 3.3, "oxygen_bond_angstrom": 2.15, "share_of_its_oxygens_on_Si": 0.33, "share_of_its_oxygens_on_Hf": 0.58}, "La": {"effective_coordination_number": 4.71, "oxygen_bond_angstrom": 2.379, "share_of_its_oxygens_on_Si": 0.41, "share_of_its_oxygens_on_Hf": 0.47}}, "Si_O_Si_bridges": 43, "oxygens_on_one_Si": 10, "O_O_bonds": 0}, "structure_from_the_learned_potentials": {"cell_angstrom": [10.5, 10.5, 30.0], "elements": "Si O Si O O O O O O Si O O Si O O O Si O O O Si O O O Si O O O O O Si O Si Si Si Si Si Si O O O O O Si Si O O O Si O O Si O Si Si O O Si O Si O O O O Si O O O O O Si O O Hf O O O O O O O O Hf Hf O Hf O O Hf O O O O O O O O O Hf Hf Hf Hf Hf Hf Hf O Hf O O O O O Hf Hf Hf Hf O O O Hf O O O Hf O O O Hf O O O O O Hf Hf O O O O Hf O Hf O O O Bi O O O Bi O O Bi O O La La Bi O O O O La La", "tags": "00101001100001000111111100000101000011100011011011010110011001000110111021122122111211212121211222121211122111121121221122221122221212211212122111111111111111111111", "positions_angstrom": [[4.132, 8.754, 6.11], [2.688, 8.373, 5.408], [0.728, 8.341, 13.492], [7.721, 10.191, 6.471], [8.088, 7.612, 10.2], [3.812, 10.216, 6.717], [1.936, 1.716, 6.228], [2.979, 0.091, 14.71], [7.491, 9.88, 13.497], [5.612, 3.394, 6.821], [0.353, 2.418, 8.318], [10.269, 0.332, 6.824], [8.254, 7.881, 8.645], [9.36, 2.935, 10.475], [8.756, 3.938, 8.08], [3.432, 5.638, 8.528], [9.342, 2.672, 8.911], [2.282, 0.946, 11.088], [3.733, 9.291, 12.484], [1.729, 1.635, 16.895], [4.173, 8.806, 10.997], [4.954, 4.998, 10.549], [10.05, 8.138, 14.536], [1.489, 6.057, 10.12], [0.407, 1.832, 6.779], [3.043, 1.366, 8.497], [9.001, 9.326, 8.628], [4.945, 4.82, 6.398], [0.233, 7.231, 5.729], [3.139, 6.13, 12.134], [9.237, 6.753, 6.168], [3.078, 8.096, 10.045], [8.638, 3.799, 6.453], [2.546, 6.866, 9.153], [3.883, 5.871, 6.973], [1.753, 7.31, 6.255], [1.56, 6.006, 11.744], [7.606, 0.983, 13.836], [6.877, 3.394, 10.883], [9.83, 2.774, 5.952], [2.514, 5.866, 6.078], [5.71, 3.415, 8.426], [0.746, 9.915, 12.921], [0.851, 0.759, 11.869], [7.04, 8.724, 6.252], [8.743, 1.3, 14.928], [7.257, 7.001, 15.319], [8.46, 1.379, 8.433], [5.487, 3.557, 10.049], [7.928, 1.469, 12.27], [4.424, 7.41, 6.998], [0.034, 3.587, 13.295], [5.634, 8.903, 5.447], [4.759, 6.053, 11.779], [8.225, 2.941, 11.627], [9.16, 6.843, 7.791], [8.917, 5.226, 5.74], [3.537, 1.094, 10.05], [0.918, 4.704, 12.465], [3.354, 1.25, 6.929], [6.888, 8.104, 7.773], [0.568, 2.089, 12.799], [7.098, 3.296, 6.156], [4.581, 2.198, 6.417], [8.854, 0.055, 7.583], [4.476, 10.228, 10.233], [6.209, 1.706, 14.329], [1.863, 7.658, 7.875], [5.544, 5.594, 13.075], [5.224, 7.584, 11.27], [3.429, 9.163, 14.05], [8.114, 7.74, 5.505], [9.201, 1.539, 24.538], [6.893, 1.713, 19.318], [0.111, 1.504, 20.664], [6.392, 1.536, 24.588], [9.202, 5.041, 24.536], [5.335, 8.767, 20.294], [1.462, 3.288, 22.777], [3.957, 8.537, 24.539], [5.521, 8.523, 17.523], [5.758, 3.621, 19.479], [1.471, 8.627, 19.095], [10.496, 10.286, 24.165], [5.225, 1.323, 20.319], [4.048, 3.214, 20.425], [3.952, 1.544, 24.534], [5.802, 6.428, 19.383], [7.829, 1.538, 23.065], [7.692, 10.34, 19.174], [3.993, 6.787, 22.579], [2.829, 10.333, 18.958], [9.208, 8.539, 24.539], [0.076, 3.788, 14.901], [3.038, 2.98, 18.72], [3.949, 5.041, 24.54], [6.391, 5.037, 24.589], [3.987, 3.294, 22.579], [7.186, 4.978, 18.999], [5.246, 6.788, 24.165], [7.002, 8.354, 19.047], [2.581, 5.039, 23.063], [9.704, 3.365, 20.473], [9.687, 6.763, 20.433], [4.157, 6.923, 20.424], [6.712, 3.288, 22.776], [10.499, 6.788, 24.161], [4.016, 5.9, 16.348], [0.686, 7.331, 12.218], [8.105, 8.46, 20.867], [0.211, 10.329, 18.72], [9.238, 3.287, 22.582], [3.793, 7.738, 16.884], [1.467, 1.495, 19.11], [7.829, 5.038, 23.065], [4.025, 10.242, 20.524], [9.241, 10.286, 22.581], [1.142, 5.038, 24.586], [4.456, 2.368, 10.469], [9.368, 10.287, 20.444], [1.142, 1.537, 24.592], [6.398, 8.539, 24.591], [6.715, 10.287, 22.773], [5.242, 3.288, 24.163], [8.298, 3.181, 18.981], [2.752, 1.595, 20.918], [6.717, 6.789, 22.778], [5.249, 10.286, 24.163], [1.465, 10.288, 22.777], [3.992, 10.285, 22.582], [0.13, 8.619, 20.678], [9.242, 6.789, 22.579], [4.289, 3.208, 15.93], [2.584, 8.539, 23.065], [2.578, 1.538, 23.066], [0.29, 7.088, 18.615], [3.36, 5.072, 20.829], [1.468, 6.79, 22.771], [8.25, 8.643, 17.291], [10.492, 3.287, 24.165], [7.767, 4.807, 16.983], [7.834, 8.538, 23.066], [1.149, 8.536, 24.588], [2.781, 8.515, 20.935], [2.16, 8.146, 14.239], [1.139, 10.418, 15.826], [4.544, 8.506, 15.011], [10.201, 0.34, 10.845], [8.932, 3.78, 12.832], [6.859, 8.971, 15.652], [0.261, 3.059, 18.576], [1.97, 8.775, 16.942], [2.458, 3.779, 16.835], [8.102, 1.568, 20.982], [6.745, 1.804, 17.282], [5.897, 5.112, 15.194], [9.383, 6.868, 16.613], [5.069, 1.283, 16.058], [0.193, 5.061, 20.654], [8.11, 5.002, 20.856], [8.303, 6.708, 18.894], [3.119, 7.285, 18.753], [9.104, 2.804, 16.664], [8.661, 9.376, 11.482]]}, "structure_after_r2SCAN": {"cell_angstrom": [10.5, 10.5, 30.0], "elements": "Si O Si O O O O O O Si O O Si O O O Si O O O Si O O O Si O O O O O Si O Si Si Si Si Si Si O O O O O Si Si O O O Si O O Si O Si Si O O Si O Si O O O O Si O O O O O Si O O Hf O O O O O O O O Hf Hf O Hf O O Hf O O O O O O O O O Hf Hf Hf Hf Hf Hf Hf O Hf O O O O O Hf Hf Hf Hf O O O Hf O O O Hf O O O Hf O O O O O Hf Hf O O O O Hf O Hf O O O Bi O O O Bi O O Bi O O La La Bi O O O O La La", "tags": "00101001100001000111111100000101000011100011011011010110011001000110111021122122111211212121211222121211122111121121221122221122221212211212122111111111111111111111", "positions_angstrom": [[4.132, 8.754, 6.11], [2.688, 8.373, 5.408], [0.995, 8.406, 13.449], [7.721, 10.191, 6.471], [8.132, 7.56, 10.186], [3.812, 10.216, 6.717], [1.936, 1.716, 6.228], [3.282, 0.133, 14.557], [7.865, 9.8, 13.343], [5.612, 3.394, 6.821], [0.353, 2.418, 8.318], [10.269, 0.332, 6.824], [8.254, 7.881, 8.645], [9.432, 2.984, 10.458], [8.756, 3.938, 8.08], [3.432, 5.638, 8.528], [9.342, 2.672, 8.911], [2.445, 0.917, 11.08], [4.054, 9.35, 12.351], [2.279, 1.646, 16.757], [4.29, 8.781, 10.853], [4.936, 4.92, 10.525], [10.415, 8.205, 14.592], [1.465, 6.074, 10.091], [0.407, 1.832, 6.779], [3.043, 1.366, 8.497], [9.001, 9.326, 8.628], [4.945, 4.82, 6.398], [0.233, 7.231, 5.729], [3.2, 6.132, 12.072], [9.237, 6.753, 6.168], [3.058, 8.097, 10.057], [8.638, 3.799, 6.453], [2.546, 6.866, 9.153], [3.883, 5.871, 6.973], [1.753, 7.31, 6.255], [1.622, 6.029, 11.701], [7.852, 0.899, 13.707], [6.947, 3.433, 10.877], [9.83, 2.774, 5.952], [2.514, 5.866, 6.078], [5.71, 3.415, 8.426], [0.929, 9.951, 12.851], [0.993, 0.787, 11.795], [7.04, 8.724, 6.252], [9.002, 1.28, 14.766], [7.665, 6.945, 15.155], [8.46, 1.379, 8.433], [5.547, 3.516, 10.045], [8.052, 1.47, 12.174], [4.424, 7.41, 6.998], [0.135, 3.595, 13.212], [5.634, 8.903, 5.447], [4.812, 6.038, 11.693], [8.3, 2.96, 11.598], [9.16, 6.843, 7.791], [8.917, 5.226, 5.74], [3.646, 1.049, 9.993], [0.964, 4.735, 12.388], [3.354, 1.25, 6.929], [6.888, 8.104, 7.773], [0.688, 2.124, 12.705], [7.098, 3.296, 6.156], [4.581, 2.198, 6.417], [8.854, 0.055, 7.583], [4.558, 10.163, 10.014], [6.416, 1.468, 14.253], [1.863, 7.658, 7.875], [5.639, 5.645, 12.983], [5.283, 7.509, 11.068], [3.75, 9.21, 13.912], [8.114, 7.74, 5.505], [9.785, 1.562, 24.365], [7.403, 1.715, 19.177], [0.659, 1.511, 20.507], [6.976, 1.56, 24.415], [9.786, 5.065, 24.362], [5.86, 8.8, 20.094], [2.046, 3.311, 22.603], [4.542, 8.561, 24.366], [6.006, 8.495, 17.361], [6.275, 3.637, 19.345], [1.994, 8.626, 18.927], [11.08, 10.309, 23.991], [5.746, 1.344, 20.17], [4.57, 3.24, 20.265], [4.536, 1.567, 24.361], [6.33, 6.44, 19.241], [8.414, 1.562, 22.892], [8.239, 10.359, 19.007], [4.577, 6.81, 22.406], [3.362, 10.353, 18.779], [9.792, 8.563, 24.365], [0.257, 3.82, 14.808], [3.545, 3.026, 18.563], [4.533, 5.065, 24.366], [6.975, 5.06, 24.416], [4.571, 3.318, 22.406], [7.693, 4.98, 18.849], [5.83, 6.811, 23.992], [7.528, 8.361, 18.874], [3.165, 5.063, 22.89], [10.234, 3.371, 20.291], [10.217, 6.771, 20.255], [4.683, 6.944, 20.246], [7.296, 3.312, 22.602], [11.083, 6.812, 23.987], [4.5, 5.891, 16.21], [0.785, 7.374, 12.204], [8.651, 8.474, 20.688], [0.737, 10.347, 18.539], [9.822, 3.31, 22.408], [4.279, 7.741, 16.719], [2.002, 1.506, 18.958], [8.413, 5.062, 22.891], [4.552, 10.26, 20.35], [9.825, 10.31, 22.408], [1.727, 5.062, 24.413], [4.603, 2.267, 10.46], [9.912, 10.303, 20.266], [1.726, 1.56, 24.419], [6.982, 8.563, 24.417], [7.3, 10.311, 22.6], [5.826, 3.312, 23.989], [8.799, 3.183, 18.82], [3.29, 1.613, 20.746], [7.301, 6.813, 22.605], [5.833, 10.31, 23.99], [2.05, 10.312, 22.603], [4.576, 10.308, 22.409], [0.672, 8.632, 20.506], [9.826, 6.813, 22.405], [4.708, 3.193, 15.808], [3.169, 8.563, 22.892], [3.162, 1.562, 22.892], [0.799, 7.103, 18.427], [3.888, 5.098, 20.675], [2.052, 6.813, 22.598], [8.7, 8.624, 17.123], [11.076, 3.31, 23.992], [8.205, 4.781, 16.827], [8.418, 8.562, 22.893], [1.733, 8.56, 24.415], [3.325, 8.543, 20.766], [2.478, 8.186, 14.064], [1.533, 10.432, 15.773], [4.885, 8.573, 14.864], [10.367, 0.376, 10.752], [9.008, 3.79, 12.821], [7.317, 8.927, 15.494], [0.773, 3.047, 18.404], [2.472, 8.801, 16.789], [2.905, 3.802, 16.704], [8.655, 1.589, 20.813], [7.127, 1.773, 17.16], [6.311, 5.057, 15.007], [9.812, 6.778, 16.459], [5.366, 1.23, 16.048], [0.722, 5.072, 20.451], [8.655, 5.01, 20.693], [8.818, 6.696, 18.73], [3.618, 7.281, 18.592], [9.472, 2.732, 16.506], [9.026, 9.215, 11.416]]}, "run_times": ["melt and quench of 2 cells with the learned potential PET-MAD, 64 runs (164 atoms): 2,328 to 7,603 s each on 4 vCPUs (AMD EPYC, Intel Xeon).", "r²SCAN relaxation, 128 runs (164 atoms): 131 to 1,027 s each on 16 vCPUs (AMD EPYC, Intel Xeon).", "HSE06 single point, 4 runs (164 atoms): 417 to 1,067 s each on 16 vCPUs (AMD EPYC, Intel Xeon)."]}